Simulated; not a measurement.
{"formula": "Mg5TeSe4", "space_group": "P3m1", "property": "Pockels effect", "method": {"name": "r²SCAN perturbation theory for χ⁽²⁾, the Raman tensors and the Born charges, and r²SCAN+rVV10 finite displacements for the vibrations at Γ, in a clamped cell at 0 K and at low optical frequency", "program": "The DFT code, with our own scripts for combining those by Veithen, Gonze and Ghosez's formula", "known_error": "The error of these figures isn't known, since our tests against measurement counted no such run."}, "notes": ["The values leave out spin–orbit coupling.", "The remaining notes are on the crystal's structure and ground state.", "The gap in r²SCAN+rVV10 is typically 20 to 30% too narrow, by our tests.", "With spin–orbit coupling a gap in r²SCAN+rVV10 is usually too narrow, so it needn't be nearer the real one than the gap without."], "caution": "Some of these results are doubtful; see the notes after them.", "structure": {"cell": {"a": 4.278, "c": 34.588}, "sites": [["Mg", "1a", 0, 0, 0], ["Mg", "1a", 0, 0, 0.1933], ["Mg", "1a", 0, 0, 0.3869], ["Mg", "1a", 0, 0, 0.5804], ["Mg", "1a", 0, 0, 0.7903], ["Mg", "1b", "1/3", "2/3", 0.0966], ["Mg", "1b", "1/3", "2/3", 0.2901], ["Mg", "1b", "1/3", "2/3", 0.4837], ["Mg", "1b", "1/3", "2/3", 0.6772], ["Mg", "1b", "1/3", "2/3", 0.8869], ["Te", "1a", 0, 0, 0.7096], ["Te", "1a", 0, 0, 0.9193], ["Se", "1a", 0, 0, 0.119], ["Se", "1a", 0, 0, 0.3125], ["Se", "1a", 0, 0, 0.5061], ["Se", "1b", "1/3", "2/3", 0.0222], ["Se", "1b", "1/3", "2/3", 0.2158], ["Se", "1b", "1/3", "2/3", 0.4093], ["Se", "1b", "1/3", "2/3", 0.6029], ["Se", "1b", "1/3", "2/3", 0.8126]], "relaxed_in": "r²SCAN+rVV10", "starting_structure": "a calculated one from the Alexandria database"}, "values": {"largest_r_pm_per_V": null, "largest_n3r_pm_per_V": null, "largest_n3r_over_the_permittivity_along_the_field_pm_per_V": null}, "ground_state": {"method": "r²SCAN+rVV10", "program": "dft", "energy_above_hull_meV_per_atom": 31, "magnetic_order": "none"}, "notes_on_the_results": {"notes": ["This run failed a check, so its figures are only in these notes, as calculated, and aren't given as values. The program's own bound on the numerical error of its third-order response, in r²SCAN, stayed over a quarter of the largest entry on the meshes that were tried.", "The electrons' response keeps r²SCAN's own gap, which is about 2.2 eV on its k-mesh, though a mesh can miss the band edges. The cell is clamped, as above its acoustic resonances, so the part that a piezoelectric strain adds is left out.", "r in pm/V, with its electrons' and its ions' parts in brackets, and x along a and z along c: r₃₃ = −1.21 (+0.39, −1.60), r₁₃ = −0.10 (−0.44, +0.33), r₂₂ = +0.09 (+0.07, +0.02), r₅₁ = −0.04 (−0.43, +0.38), and symmetry gives the rest.", "The largest coefficient for any polarisation of the light and direction of the field is 1.21 pm/V, for light polarised along c and a field along c. The clamped permittivity along that field is 7.27.", "Of that coefficient, taken as positive, the electrons give −0.39 pm/V and the ions +1.60. The ions' largest part comes from the vibration at 254 cm⁻¹ (+1.42 pm/V, with its kinetic energy 82% on Mg and 13% on Se).", "The electrons' refractive index n at low frequency is 2.097 for light polarised across c and 2.118 along it. A field E changes the refractive index n by −n³rE/2.", "The product n³r reaches 11.5 pm/V, for about the same light and field as r.", "The ratio of n³r to the clamped permittivity along the field reaches 1.58 pm/V, for about the same light and field as r.", "The k-points, the basis and the real-space grids leave an error of up to about 95% of the largest entry of χ⁽²⁾ or of the Raman tensors. That is the program's own bound, whose part from the k-points was 2 to 25 times the true error in our tests."]}, "run_times": {"this_property": ["r²SCAN DFPT Raman tensors and χ⁽²⁾ with their ground state, 2 runs (20 atoms, 196-point k-mesh for the field's response in a reduced basis): 37 min (49 k-points) and 89 min (36 k-points) on 32 vCPUs (AMD EPYC).", "r²SCAN+rVV10 finite-difference Γ-point phonons with their ground state (20 atoms, 49 k-points): 21 min on 16 vCPUs (AMD EPYC).", "r²SCAN DFPT permittivity and Born charges with their ground state (20 atoms, 49 k-points, 196-point k-mesh for the field's response in a reduced basis): 8.4 min on 16 vCPUs (AMD EPYC).", "Together these used 75 vCPU-hours."]}}